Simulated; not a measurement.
{"formula": "Ni14ZnSn", "space_group": "P4/mmm", "property": "electric field gradients and quadrupole couplings", "method": {"name": "r²SCAN", "program": "our DFT code", "known_error": "In our tests on 74 crystals, none a known magnet or with a U, 83 quadrupole couplings lay typically 10% from the measured ones, but small ones can be far off, and in four salts with nearly degenerate d orbitals Fe's Mössbauer splittings were mostly 1.6 to 3 times too large."}, "notes": ["The gradients are for atoms at rest. Vzz is the tensor's principal value of largest size. A coupling is the size of eQVzz/h, for the isotope's tabulated quadrupole moment Q (Stone, IAEA, INDC(NDS)-0833, 2021). A site's number counts its element's sites in the structure's order.", "Spin–orbit coupling is left out, which can move the gradients at and beside Sn. In our tests it moved some heavy elements' by next to nothing, and Bi's in Bi₂Se₃ by over half.", "The gradients are those of the magnetic state, whose order, uneven filling of the orbitals or slight distortion can give a site a gradient or an asymmetry that the structure's symmetry forbids. Where it makes a site's atoms differ, the largest is given. An NQR line leaves out the hyperfine field of that order, which would split it.", "The remaining notes are on the crystal's structure and ground state.", "r²SCAN can give a metal moments that are too large, or that the real one lacks, and can choose the wrong order."], "caution": "Some of these results are doubtful; see the notes after them.", "structure": {"cell": {"a": 5.029, "c": 7.09}, "sites": [["Ni", "1a", 0, 0, 0], ["Ni", "1c", 0.5, 0.5, 0], ["Ni", "2e", 0, 0.5, 0.5], ["Ni", "2f", 0, 0.5, 0], ["Ni", "8r", 0.246, 0.246, 0.2375], ["Zn", "1b", 0, 0, 0.5], ["Sn", "1d", 0.5, 0.5, 0.5]], "relaxed_in": "r²SCAN", "starting_structure": "a calculated one from the Alexandria database"}, "values": {"sites": {"Ni1": {"Vzz_1e21_V_per_m2": 1.49, "asymmetry": 0.0, "isotope": "61Ni", "quadrupole_coupling_size_MHz": 5.84, "highest_NQR_line_MHz": 2.92}, "Ni2": {"Vzz_1e21_V_per_m2": 2.54, "asymmetry": 0.0, "isotope": "61Ni", "quadrupole_coupling_size_MHz": 9.95, "highest_NQR_line_MHz": 4.98}, "Ni3": {"Vzz_1e21_V_per_m2": 1.56, "asymmetry": 0.03, "isotope": "61Ni", "quadrupole_coupling_size_MHz": 6.1, "highest_NQR_line_MHz": 3.05}, "Ni4": {"Vzz_1e21_V_per_m2": 0.6, "asymmetry": 0.16, "isotope": "61Ni", "quadrupole_coupling_size_MHz": 2.37, "highest_NQR_line_MHz": 1.19}, "Ni5": {"Vzz_1e21_V_per_m2": -0.63, "asymmetry": 0.63, "isotope": "61Ni", "quadrupole_coupling_size_MHz": 2.47, "highest_NQR_line_MHz": 1.32}, "Zn": {"Vzz_1e21_V_per_m2": -0.64, "asymmetry": 0.0, "Vzz_axis": "along c", "isotope": "67Zn", "quadrupole_coupling_size_MHz": 1.88, "highest_NQR_line_MHz": 0.563}, "Sn": {"Vzz_1e21_V_per_m2": 2.7, "asymmetry": 0.0}}}, "ground_state": {"method": "r²SCAN", "program": "our DFT code", "energy_above_hull_meV_per_atom": 36, "magnetic_order": "ferromagnetic"}, "notes_on_the_results": {"notes": ["At Zn, a coarser mesh of k-points changes the gradient by 6%.", "The gradient at Ni1, Ni2, Ni3, Ni4 and Ni5 is less sure than the known error says. In our repeats of gradients over 0.3 × 10²¹ V/m² that passed our other checks, our DFT code's and VASP's sizes differed by over a quarter at 17 of 48 sites of Ni and 12 of 44 of Ir, against 4% of all others.", "At Ni1, Ni2, Ni3, Ni4, Ni5 and Sn, a coarser mesh of k-points may change the gradient by up to a quarter, or by 0.04 × 10²¹ V/m² where it is small."]}, "run_times": {"this_property": ["Our DFT code, r²SCAN single point with electric field gradients, 2 runs (16 atoms, spin-polarised): 61 s (490 k-points) and 2.0 min (972 k-points) on 16 vCPUs."]}}